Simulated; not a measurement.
{"formula": "Pd2In", "space_group": "Pnma", "property": "surface energy and work function", "of": {"face": "(0 0 1)", "termination": "Pd, with In at 0.23 Å beneath it as cut"}, "method": {"name": "r²SCAN on a slab", "program": "dft", "known_error": "In our r²SCAN tests, work functions were 0.2 eV too low on average and up to 0.7 (37 faces of 16 crystals), and five elements' mean surface energies within 21% of measurement; compounds' are untested."}, "notes": ["The surface stress is rough: in our test on one face of a metal, it went from 0.8 to 1.9 N/m with the mesh and the thickness.", "The cut breaks 25.1 Pd–In (2.72 to 2.80 Å) and 16.7 Pd–Pd (2.88 to 3.01 Å) bonds per nm², for the two new faces together.", "The slab is bare and stoichiometric. A learned potential (PET-OMat) chose its cut and starting positions, from which r²SCAN relaxed it. A reconstruction may have been missed, and no other thickness was tried."], "structure": {"cell": {"a": 5.654, "b": 4.234, "c": 8.278}, "sites": [["Pd", "4c", 0.0677, 0.25, 0.2301], ["Pd", "4c", 0.1578, 0.25, 0.572], ["In", "4c", 0.1772, 0.25, 0.9]], "relaxed_in": "r²SCAN", "starting_structure": "a calculated one from the Materials Project", "slab": {"atoms": 24, "thickness_A": 16.6, "surface_cell": {"a": 4.23, "b": 5.65, "gamma": 90.0}}}, "values": {"surface_energy_J_per_m2": 1.33, "work_function_eV": 4.4, "tensile_surface_stress_averaged_over_directions_N_per_m": 2.5, "outer_atoms_move_out_from_slab_middle_A": {"Pd": -0.15}}, "ground_state": {"method": "r²SCAN", "program": "dft", "energy_above_hull_meV_per_atom": 0, "magnetic_order": "none"}, "run_times": {"this_property": ["The learned potential PET-OMat, first guess at the structure, which DFT may not use (12 atoms): 11 s on 4 vCPUs (AMD EPYC).", "The learned potential PET-OMat, screening and relaxations of candidate slabs, 3 runs (at most 112 atoms): from 24 s (1 face) to 2.8 min (15 faces) on 16 vCPUs, summing to 3.8 min.", "r²SCAN relaxation in a fixed cell, 3 runs (cell with vacuum, 4 steps): from 24 s (24 atoms, 63 k-points) to 79 s (60 atoms, 20 k-points) on 16 vCPUs (AMD EPYC), summing to 2.1 min.", "r²SCAN single point, 6 runs: from 20 s (12 atoms, 1,040 k-points) to 4.8 min (60 atoms, 42 k-points, cell with vacuum) on 16 vCPUs, summing to 7.0 min.", "Together these used 3.5 vCPU-hours.", "These runs were for 3 cuts of its faces together."]}}